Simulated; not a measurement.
{"formula": "TaCo2", "space_group": "Fd-3m", "property": "relaxed structure and ground state", "method": {"name": "r²SCAN+rVV10", "program": "dft", "spin_orbit_shift_from": {"band gap": "r²SCAN+rVV10+SOC", "formation energy": "r²SCAN+rVV10+SOC"}, "in_general": "The crystal is relaxed with density functional theory in a plane-wave PAW code, using r²SCAN+rVV10, with spin. That is r²SCAN, a meta-GGA functional, with the nonlocal rVV10 term for dispersion forces. DFT starts from a learned potential's guess (PET-MAD or PET-OMat) where that lies near the starting structure, and from the starting structure too where the guess goes far. A few collinear magnetic orders are tried wherever a moment survives, and the relaxation keeps the starting symmetry unless such an order lowers it. All this is at 0 K, for perfectly ordered crystals, without zero-point energy, spin–orbit coupling or a Hubbard U.", "caveats": ["In our tests, without rVV10, r²SCAN made most magnetic metals' net moments too large, a few by over half. A weak moment can be several times too large, and even a large one may not be real.", "r²SCAN puts the magnetic metals Cr, Fe and Co too low in energy beside many of their compounds, so one that has been made can seem unstable, most of all where that element is among its competing phases. In our tests, the formation energies of CoSb, Co₂P, Zr₂Co, HfCo₂, FeGe, FeSi and Cr₃Si lay about 0.1 to 0.2 eV per atom above measured ones, but those of Pt's alloys with Cr or Fe (CrPt₃, FePt, FePt₃ and Fe₃Pt) lay about as far below."]}, "notes": ["r²SCAN puts the magnetic metals Cr, Fe and Co too low in energy beside many of their compounds, so one that has been made can seem unstable, most of all where that element is among its competing phases. In our tests, the formation energies of CoSb, Co₂P, Zr₂Co, HfCo₂, FeGe, FeSi and Cr₃Si lay about 0.1 to 0.2 eV per atom above measured ones, but those of Pt's alloys with Cr or Fe (CrPt₃, FePt, FePt₃ and Fe₃Pt) lay about as far below.", "In our tests, without rVV10, r²SCAN made most magnetic metals' net moments too large, a few by over half. A weak moment can be several times too large, and even a large one may not be real."], "values": {"volume_Å3_per_atom": 12.72, "density_g_per_cm3": 13.01, "formation_energy_eV_per_atom": -0.11, "cohesive_energy_eV_per_atom": 6.22, "band_gap_eV": 0.0, "formation_energy_with_spin_orbit_eV_per_atom": -0.113, "band_gap_with_spin_orbit_eV": 0.0, "magnetic_order": "ferromagnetic", "net_spin_moment_μB_per_formula_unit": 3.1, "largest_atomic_spin_moment_μB": 1.5}, "structure": {"origin_choice": 2, "cell": {"a": 6.733}, "sites": [["Ta", "8a", 0.125, 0.125, 0.125], ["Co", "16d", 0.5, 0.5, 0.5]], "relaxed_in": "r²SCAN+rVV10", "starting_structure": "a measured one from the Crystallography Open Database", "before_relaxation": {"space_group": "Fd-3m", "origin_choice": 2, "cell": {"a": 6.71}, "sites": [["Ta", "8a", 0.125, 0.125, 0.125], ["Co", "16d", 0.5, 0.5, 0.5]]}}, "measured": ["Measured at an unlisted temperature: a = 6.710 Å (Dopovidi Akademii Nauk Ukrains'koi RSR, Seriya A: Fiziko-Tekhnichni ta Matematichni Nauki, page 852, 1971; COD 1525074). The relaxed volume is 1.0% larger."], "notes_on_the_results": {"notes": ["Relaxed TaCo₂: space group Fd-3m, 6 atoms in the primitive cell, 12.72 Å³ per atom, 13.01 g/cm³", "Neighbours: Ta has 12 Co at 2.79 Å and 4 Ta at 2.92 Å. Co has 6 Co at 2.38 Å and 6 Ta at 2.79 Å [icosahedron].", "Formation energy: −0.110 eV per atom, from bcc Ta (space group Im-3m) and ferromagnetic fcc Co (space group Fm-3m, lower in r²SCAN+rVV10 than its usual form).", "Cohesive energy: 6.22 eV per atom, from free atoms. The elements' own are Ta 8.34, Co 4.99. The calculated values leave out spin–orbit coupling.", "Magnetism: ferromagnetic, with a net moment of 3.10 μB per formula unit (μ₀M = 0.948 T). The moments within atomic spheres, whose radii are about 0.4 of each atom's shortest bond and so grow with it, are Ta 0.22, Co 1.50 μB.", "This is the lowest state found from six collinear starts. On the structure relaxed from parallel spins, rougher runs with fewer k-points give the states these energies in meV per Co, by the share of Co–Co pairs that are opposed: parallel, 0; 1/4 at 2.38 Å and half at 4.12 Å, +58; 2/3 at 2.38 Å and 2/3 at 4.12 Å (1.1 μB on Co), +65; 2/3 at 2.38 Å and 1/3 at 4.12 Å (1.2 μB on Co), +68. With each relaxed and with the full k-points, the best other state lies 33 meV per Co higher. The list leaves out further states, from +88 up.", "Band gap (r²SCAN+rVV10): none, so it is a metal. The density of states at the Fermi level, averaged over about 0.1 eV, is 0.68 per eV per atom. Its spin polarisation is 30%, in favour of the majority spin.", "In r²SCAN+rVV10 it is a metal with spin–orbit coupling and without it. The coupling raises the density of states at the Fermi level by 0.07 per eV per atom, to 0.75.", "Spin moments in μB with the coupling (and without it, on the same k-mesh), started from the ground state's own along c: Ta 0.21 (0.22), Co 1.49 (1.50), net 3.07 (3.08) per formula unit. Orbital moments aren't counted.", "In r²SCAN+rVV10 the coupling lowers the formation energy by 0.003 eV per atom, to −0.113."]}, "run_times": {"this_calculation": ["r²SCAN+rVV10 single point, 8 runs: from 8 s (6 atoms, 432 k-points, light settings) to 43 s (12 atoms, 216 k-points, spin-polarised, light settings) on 4 vCPUs (Intel Xeon), summing to 2.7 min.", "r²SCAN+rVV10 single point, 3 runs (spin-polarised): from 9 s (12 atoms, 256 k-points, light settings) to 15 s (12 atoms, 784 k-points) on 16 vCPUs (AMD EPYC), summing to 34 s.", "r²SCAN+rVV10 relaxation (6 atoms, 8×8×8 k-mesh, spin-polarised, 5 steps): 22 s on 4 vCPUs (Intel Xeon).", "r²SCAN+rVV10 relaxation, 2 runs (spin-polarised): 9 s (6 atoms, 8×8×8 k-mesh, 6 steps) and 20 s (12 atoms, 256 k-points, 7 steps) on 16 vCPUs (AMD EPYC).", "r²SCAN+rVV10 single point with band energies (6 atoms, 11×11×11 k-mesh, bands at 108 k-points, spin-polarised): 7 s on 16 vCPUs (AMD EPYC).", "r²SCAN+rVV10 single point with density of states (6 atoms, 6×6×6 k-mesh, 12×12×12 k-mesh for the density of states, spin-polarised): 16 s on 4 vCPUs (Intel Xeon).", "r²SCAN+rVV10+SOC single point with density of states (6 atoms, 6×6×6 k-mesh, 12×12×12 k-mesh for the density of states): 2.0 min on 16 vCPUs (AMD EPYC).", "Together these used 64 vCPU-minutes."]}}